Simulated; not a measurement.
{"formula": "Mn2Sc2O7", "space_group": "Fd-3m", "property": "relaxed structure and formation energy", "method": {"name": "r²SCAN+U (U = 1.7 eV on Mn)", "program": "dft", "known_error": "On oxides and halides with a U in our tests, it missed measured formation enthalpies by 0.03 eV per atom and volumes by 1% on average. Its competing phases and elements may have used any of our builds. Put on one zero, their energies agreed within 0.13 meV per atom in nine of ten, but about one magnetic run in fifty ended in another state."}, "notes": ["A learned potential took the relaxation's first steps, and DFT finished it. No distortion of lower symmetry was looked for, except any that an order of spins or orbitals brings, so the crystal may be unstable against one.", "The hull is built from a list of measured and predicted phases of these elements, in the same method. Most of those were relaxed by a learned potential and then loosely by DFT, which in a few left the potential's cell as it was.", "The energies of the metals with a U, and of O₂, F₂ and Cl₂, each have a shift that is fitted to measured formation enthalpies.", "A label such as O1 counts that element's sites, in the structure's order.", "The formation energy is relative to Mn's fitted energy, hcp Sc (ferromagnetic in r²SCAN, unlike the real metal; the moments lower that metal by about 40 meV per Sc atom) and O₂'s fitted energy.", "Our list of phases has no other structure of this formula, so none was compared.", "In our tests on oxides, the gap in r²SCAN with a U missed measured ones by 0.5 eV on average, and was about as often too wide as too narrow.", "r²SCAN+U can choose the wrong magnetic order, or give one to a crystal that really has none."], "structure": {"origin_choice": 2, "cell": {"a": 9.59}, "sites": [["Mn", "16c", 0, 0, 0], ["Sc", "16d", 0.5, 0.5, 0.5], ["O", "8b", 0.375, 0.375, 0.375], ["O", "48f", 0.3351, 0.125, 0.125]], "relaxed_in": "r²SCAN+U (U = 1.7 eV on Mn)", "before_relaxation": {"source": "a calculated one from the Materials Project", "space_group": "Fd-3m", "origin_choice": 2, "cell": {"a": 9.591}, "sites": [["Mn", "16c", 0, 0, 0], ["Sc", "16d", 0.5, 0.5, 0.5], ["O", "8b", 0.375, 0.375, 0.375], ["O", "48f", 0.3344, 0.125, 0.125]]}}, "values": {"formation_energy_eV_per_atom": -2.83, "energy_above_hull_meV_per_atom": 0, "band_gap_eV": 1.87, "gap_is_direct": false, "least_direct_gap_eV": 1.99, "density_g_per_cm3": 4.7, "volume_Å3_per_atom": 10.02, "magnetic_order": "ferromagnetic", "kind_of_order_is_decided_in_this_method": true, "net_moment_μB_per_formula_unit": 6.0, "dimensions_of_bonding": 3, "is_polar": false, "nearest_neighbours_Å": {"Mn–O": 1.88, "Sc–O": 2.08}, "neighbours": {"Mn": "6 O at 1.88 Å [MnO₆ octahedron, angles 82 to 98°]", "Sc": "8 O (2 at 2.08 and 6 at 2.32 Å)", "O1": "4 Sc at 2.08 Å", "O2": "2 Mn at 1.88 Å (129° apart) and 2 Sc at 2.32 Å"}, "shortest_distances_of_other_pairs_Å": {"Mn–Mn": 3.39, "Mn–Sc": 3.39, "Sc–Sc": 3.39}, "lowest_mixture_of_other_formulas": [{"formula": "MnO2", "space_group": "P4_2/mnm", "share_of_atoms": 0.545, "formation_energy_eV_per_atom": -1.836, "structure_is_from": "the Materials Project"}, {"formula": "Sc2O3", "space_group": "Ia-3", "share_of_atoms": 0.455, "formation_energy_eV_per_atom": -3.946, "structure_is_from": "the Materials Project"}], "energy_above_that_mixture_meV_per_atom": -35}, "measured": ["The measured Weiss temperature is 77 K (quoted by Gardner et al., arXiv:0906.3661, 2009)."], "notes_on_the_results": {"notes": ["Through its 6 O, Mn shares edges with 6 Sc, and corners with 6 Mn (Mn–O–Mn 129°). Through its 8 O, Sc shares edges with 6 Mn and 6 Sc.", "The relaxed crystal is itself among the listed phases, one from the Materials Project, and the Materials Project or the COD lists a sample in its space group.", "Occupations of the d shells' natural orbitals, out of 1 for each spin, with U = 1.7 eV on Mn: Mn, majority 0.99 × 3, 0.50 × 2 and minority 0.33 × 2, 0.12 × 2, 0.09.", "The band gap runs from the top of the valence bands at X in the minority spin to the bottom of the conduction bands at Γ in the other. The least direct gap within one spin lies at Γ."]}, "run_times": {"relaxation_and_ground_state": ["r²SCAN+U single point, 5 runs (22 atoms): from 7 s (4×4×4 k-mesh, light settings) to 28 s (6×6×6 k-mesh, spin-polarised) on 4 vCPUs (AMD EPYC), summing to 90 s.", "r²SCAN+U single point, 5 runs (44 atoms, spin-polarised): from 14 s (32 k-points, light settings) to 23 s (108 k-points) on 16 vCPUs (AMD EPYC), summing to 93 s.", "r²SCAN+U relaxation (22 atoms, 4×4×4 k-mesh, spin-polarised, 5 steps): 17 s on 16 vCPUs (AMD EPYC).", "r²SCAN+U single point with band energies, 2 runs (22 atoms, 6×6×6 k-mesh, spin-polarised): 6 s (bands at 5 k-points) and 8 s (bands at 20 k-points) on 16 vCPUs (AMD EPYC).", "Together these used 39 vCPU-minutes."]}}